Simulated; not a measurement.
{"formula": "Sc2RuAg", "space_group": "Fm-3m", "property": "plasma frequency and Fermi velocity", "method": {"name": "r²SCAN", "program": "The DFT code and BoltzTraP2 26.3.1", "known_error": "In our tests on 28 metals, its plasma frequencies missed the measured ones by 13% in the median and were mostly too high, most of all in the magnets Fe and FeSn, at 1.7 and 2.6 times the measured."}, "notes": ["BoltzTraP2 interpolated the bands from 256 irreducible k-points. The sums over the Fermi surface are at 300 K, without spin–orbit coupling. The plasma frequency is Drude's, unscreened. All electrons are taken to have one mean free path λ, which isn't calculated. Correlations that make electrons heavier are left out."], "structure": {"cell": {"a": 6.582}, "sites": [["Sc", "8c", 0.25, 0.25, 0.25], ["Ru", "4a", 0, 0, 0], ["Ag", "4b", 0.5, 0.5, 0.5]], "relaxed_in": "r²SCAN", "starting_structure": "a calculated one from the Materials Project"}, "values": {"plasma_frequency_eV": 5.31, "rms_fermi_velocity_1e5_m_per_s": 5.81, "resistivity_times_mean_free_path_1e-16_ohm_m2": 10.4}, "ground_state": {"method": "r²SCAN", "program": "dft", "energy_above_hull_meV_per_atom": 80, "magnetic_order": "none"}, "notes_on_the_results": {"notes": ["On their own k-mesh, these sums have 0.57 states per eV and atom at the Fermi level.", "The remaining notes are on the crystal's structure and ground state.", "The crystal lies 80 meV per atom above another structure of this formula, one from OQMD in space group P4/mmm."]}, "run_times": {"this_property": ["r²SCAN single point with band energies, 5 runs (4 atoms, 9×9×9 k-mesh): from 5 s (bands at 45 k-points) to 10 s (bands at 320 k-points) on 4 vCPUs (AMD EPYC), summing to 42 s.", "BoltzTraP2, band interpolation and Boltzmann transport, 3 runs (4 atoms, 3 bands): from 8 s (45 irreducible k-points) to 8 s (256 irreducible k-points) on 4 vCPUs (AMD EPYC), summing to 24 s.", "Together these used 4.4 vCPU-minutes."]}}